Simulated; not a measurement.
{"formula": "CuGaTe2", "space_group": "I-42d", "property": "relaxed structure and ground state", "method": {"name": "RPBE", "program": "dft", "in_general": "The crystal is relaxed with density functional theory in a plane-wave PAW code, using RPBE, a GGA functional, with spin. DFT starts from a learned potential's guess (PET-MAD or PET-OMat) where that lies near the starting structure, and from the starting structure too where the guess goes far. A few collinear magnetic orders are tried wherever a moment survives, and the relaxation keeps the starting symmetry unless such an order lowers it. All this is at 0 K, for perfectly ordered crystals, without zero-point energy, spin–orbit coupling, a Hubbard U or long-range dispersion forces.", "caveats": ["Spin–orbit coupling, which is left out, may narrow or close this gap. In our tests on 257 tellurides, pooled over methods from PBE and r²SCAN to hybrids and G₀W₀, it took 0.2 eV off the gap in the median, and up to 0.6."]}, "structure": {"cell": {"a": 6.174, "c": 12.321}, "sites": [["Cu", "4a", 0, 0, 0], ["Ga", "4b", 0, 0, 0.5], ["Te", "8d", 0.2383, 0.25, 0.125]], "relaxed_in": "RPBE", "starting_structure": "a calculated one from the Materials Project", "before_relaxation": {"space_group": "I-42d", "cell": {"a": 6.025, "c": 12.025}, "sites": [["Cu", "4a", 0, 0, 0], ["Ga", "4b", 0, 0, 0.5], ["Te", "8d", 0.2386, 0.25, 0.125]]}}, "values": {"volume_Å3_per_atom": 29.35, "density_g_per_cm3": 5.49, "formation_energy_eV_per_atom": -0.294, "band_gap_eV": 0.11, "least_direct_gap_eV": 0.11, "magnetic_order": "none"}, "measured": ["Measured at an unlisted temperature: a = 5.994 Å and c = 11.910 Å (Hahn et al., Zeitschrift für anorganische und allgemeine Chemie 271, 153, 1953; COD 1542204). The relaxed volume is 9.8% larger. Only the cell is compared, since that entry's coordinates are uncertain."], "notes_on_the_results": {"notes": ["Relaxed CuGaTe₂: space group I-42d, 8 atoms in the primitive cell, 29.35 Å³ per atom, 5.49 g/cm³", "Neighbours: Cu has 4 Te at 2.63 Å [CuTe₄ tetrahedron]. Ga has 4 Te at 2.71 Å [GaTe₄ tetrahedron]. Te has 2 Cu at 2.63 Å and 2 Ga at 2.71 Å.", "Formation energy: −0.294 eV per atom, from fcc Cu (space group Fm-3m), α-Ga (space group Cmce) and trigonal Te (space group P3_121).", "Magnetism: no moments survive from a start with parallel spins.", "Band gap (RPBE): 0.11 eV, direct, at Γ. Spin–orbit coupling, which is left out, may narrow or close this gap. In our tests on 257 tellurides, pooled over methods from PBE and r²SCAN to hybrids and G₀W₀, it took 0.2 eV off the gap in the median, and up to 0.6."]}, "run_times": {"this_calculation": ["RPBE single point, 5 runs (8 atoms): from 3 s (75 k-points, light settings) to 20 s (75 k-points, spin-polarised) on 4 vCPUs (AMD EPYC), summing to 46 s.", "RPBE relaxation (8 atoms, 5×5×5 k-mesh, 5 steps): 30 s on 4 vCPUs (AMD EPYC).", "RPBE single point with band energies, 3 runs (8 atoms, 5×5×5 k-mesh): from 7 s (bands at 3 k-points) to 20 s (bands at 61 k-points) on 4 vCPUs (AMD EPYC), summing to 34 s.", "Together these used 7.3 vCPU-minutes."]}}